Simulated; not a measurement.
{"formula": "YHf2Ga2", "space_group": "P4/mbm", "property": "optical response and colour of a metal", "method": {"name": "r²SCAN", "program": "dft", "known_error": "In our tests on 21 metals, its reflectance near 633 nm missed the measured one by 4 percentage points in the median, but by 19 to 28 in copper, TiN and AuAl₂, and in an earlier test by 38 in VN."}, "notes": ["The spectrum is that of independent particles, without local fields or spin–orbit coupling. The free electrons' damping isn't calculated, but taken as 0.1 eV. The transitions between bands are smeared by 0.1 eV, and their lifetimes, which would smooth peaks and dips, are left out.", "A reflectance is a flat surface's at normal incidence, and the colour is that of its mirror reflection in daylight. They and ε are means over polarisations. The film is free-standing and has that mean ε, and the sunlight is AM1.5G. The sphere is far smaller than the wavelength, and a value for a range is a mean over photon energy.", "The lowest plasmon is taken as the first energy at which ε₁ rises through zero with an ε₂ under 2, or under 5 if that zero is sharp. The strongest peak of energy loss can lie far higher. Over 8 eV ε₁ often grazes zero, so the plasmon can be many eV wide, and another zero could have counted. Its energy hasn't been tested against measurement."], "structure": {"cell": {"a": 7.718, "c": 3.465}, "sites": [["Y", "2a", 0, 0, 0], ["Hf", "4h", 0.1766, 0.6766, 0.5], ["Ga", "4g", 0.3803, 0.8803, 0]], "relaxed_in": "r²SCAN", "starting_structure": "a guess, made by putting other elements into a known structure and scaling its cell"}, "values": {"unscreened_plasma_energy_of_free_electrons_eV": 4.16, "least_unscreened_plasma_energy_over_polarisations_eV": 3.14, "polarisation_of_plasmon_and_onset": "along c", "lowest_plasmon_eV": 14.74, "interband_onset_eV": null, "reflectance_percent": {"450 nm": 40, "550 nm": 42, "633 nm": 46, "650 nm": 47}, "permittivity_at_633_nm": {"ε1": -0.41, "ε2": 11}, "interband_ε2": {"0.5 eV": 60, "0.75 eV": 41, "1 eV": 27, "1.25 eV": 25, "1.5 eV": 16, "2 eV": 11, "3 eV": 11, "5 eV": 9.9}, "plasmonic_quality_−ε1/ε2_at_633_nm": 0.04, "colour_CIELAB": {"L*": 71, "a*": 2, "b*": 3, "C*": 3}, "sunlight_absorbed_by_an_opaque_piece_percent": 45, "daylight_through_a_10_nm_film_percent": 38, "width_of_hyperbolic_range_eV": 0.0, "absorption_of_a_small_sphere_in_water_um2_per_um3": {"400 to 700 nm": 19, "700 to 1350 nm": 7.0}, "mean_interband_ε2_from_800_to_2500_nm": 32}, "ground_state": {"method": "r²SCAN", "program": "dft", "energy_above_hull_meV_per_atom": 169, "magnetic_order": "none"}, "notes_on_the_results": {"notes": ["The free electrons' plasma energy is 4.16 eV (3.1 across c and 5.7 along c). The plasmon is given for light polarised along c, where the crystal conducts best. That polarisation's ε₁ first rises through zero at 2.83 eV, but with an ε₂ of 9.2 that is too damped to count as a plasmon. The lowest zero that is sharp, or has little loss, is the plasmon at 14.74 eV.", "For light polarised along c, the ε₂ of the transitions between bands is already over 1 at 0.3 eV, the lowest energy that is looked at, so no onset is given. A clear window, in which it stays under 1 just above the plasmon, is looked for only where the plasmon lies under 5 eV.", "At 633 nm, by axis, ε is 1.5 + 11i across c and −4.1 + 11i along c. Depending on the polarisation, it reflects 42% across c and 53% along c, a contrast of 11 points.", "The absorption of a small sphere of it in water has no strong, clear peak between 0.5 and 5 eV, but rises to 48 μm² per μm³ by 5 eV. The sphere's plasmon needs ε₁ near −3.5 and a small ε₂.", "From 1.84 eV to 2.82 eV, ε₁ is negative for one polarisation and positive for another, and that is the widest of several such stretches. But to count as hyperbolic it has to be larger in size than ε₂ in both, and no such range is 0.05 eV wide. Within that stretch it comes nearest at 2.11 eV, where ε is 2.7 + 11i across c and −2.6 + 11i along c."]}, "run_times": {"this_property": ["r²SCAN single point with independent-particle optics (10 atoms, 288 k-points, 144-point k-mesh for the optics, 184 bands, k·p interpolation between the k-points): 1.7 min on 4 vCPUs (AMD EPYC)."]}}